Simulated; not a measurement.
{"formula": "MgCdGe2As4", "space_group": "I-4", "property": "band gap", "method": {"name": "HSE06, without phonons or spin–orbit coupling, but for the values that name the coupling", "program": "dft", "known_error": "In our tests on 150 semiconductors to which it gave 1 to 4 eV, HSE06 missed the measured gap by 0.3 eV on average, and was up to about 1 eV too narrow in ionic ones."}, "notes": ["In our tests on 16 gaps under 4 eV, HSE06 with the coupling was 0.2 eV narrower than measured on average, and it can be 1 eV narrower in an ionic crystal."], "values": {"band_gap_eV": 1.12, "gap_type": "direct", "valence_top_at": "Γ", "conduction_bottom_at": "Γ", "least_direct_gap_eV": 1.12, "band_gap_with_spin_orbit_eV": 1.07}, "structure": {"cell": {"a": 5.949, "c": 11.144}, "sites": [["Mg", "2a", 0, 0, 0], ["Cd", "2c", 0, 0.5, 0.25], ["Ge", "2b", 0, 0, 0.5], ["Ge", "2d", 0, 0.5, 0.75], ["As", "8g", 0.2232, 0.2532, 0.6232]], "relaxed_in": "r²SCAN+rVV10", "starting_structure": "a calculated one from the Open Quantum Materials Database"}, "ground_state": {"method": "r²SCAN+rVV10", "program": "dft", "energy_above_hull_meV_per_atom": 6, "band_gap_eV": 0.78, "magnetic_order": "none"}, "notes_on_the_results": {"notes": ["The gap with spin–orbit coupling is HSE06's, less the 0.05 eV that the coupling takes from the gap in r²SCAN on this structure."]}, "run_times": {"this_property": ["HSE06 single point with band energies (8 atoms, 75 k-points, bands at 2 k-points): 55 s on 16 vCPUs (AMD EPYC).", "r²SCAN single point, 2 runs (8 atoms): 7 s (4×4×4 k-mesh) and 17 s (200 k-points) on 4 vCPUs (Intel Xeon).", "r²SCAN single point with band energies, 2 runs (8 atoms, 128 k-points): 16 s (bands at 3 k-points) and 34 s (bands at 97 k-points) on 4 vCPUs (Intel Xeon).", "r²SCAN+SOC single point with band energies (8 atoms, 75 k-points, with a search for the band edges): 48 s on 16 vCPUs (AMD EPYC).", "Together these used 32 vCPU-minutes.", "Of these, the runs added for a study of the band edges with spin–orbit coupling used 18 vCPU-minutes."]}}